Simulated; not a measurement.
{"series": "Ions by the loss of Cl from TiFₙCl2, in the gas", "what_changes": "the number of F ligands, n", "about": "These values are gathered from the members' own records, and the series may have further members that aren't given here. A pair of members is compared in the methods that have both. The methods disagree on it if two put it in opposite orders, each by more than any stated margin, and it's otherwise too close to tell if one is within that margin. Signs are counted likewise. A percentage is null where the mean size is within the margin. Agreement between methods doesn't show that they're right.", "quantities": [{"quantity": "the threshold at 0 K of dissociative attachment, with the electron on what is lost, in eV", "methods_and_checks": ["A threshold is the least energy that an electron has to bring for the parts at rest, with no barrier or resonance calculated, and a negative one means that the step gives out energy. Single points in PySCF, in a triple-zeta basis with diffuse functions (quadruple zeta for CCSD(T)), on ωB97X-D3(BJ) structures, with a shared spin–orbit shift and, unless the value is vertical, zero-point energy. A member may never have been made. Each ion has the lowest form that any start reached. Other isomers weren't searched for, and may lie lower. Thresholds of attachment aren't checked against measurements."], "members": [{"member": "e⁻ + TiFCl2 → TiFCl + Cl⁻", "ωB97M-V": 1.02, "PBE0-D3(BJ)": 1.13, "r²SCAN-D4": 1.27, "B2GP-PLYP-D3(BJ)": 1.15, "CCSD(T)": 1.25}, {"member": "e⁻ + TiF2Cl2 → TiF2Cl + Cl⁻", "ωB97M-V": 0.18, "PBE0-D3(BJ)": 0.39, "r²SCAN-D4": 0.71, "B2GP-PLYP-D3(BJ)": 0.49, "CCSD(T)": 0.47}], "agreement": {"margin": 0.05, "all methods": {"on_each_member's_sign": {"agree": 2, "disagree": 0}, "on_each_pair's_order": {"agree": 1, "disagree": 0}}, "PBE0-D3(BJ) against ωB97M-V": {"on_each_member's_sign": {"agree": 2, "disagree": 0}, "on_each_pair's_order": {"agree": 1, "disagree": 0}, "mean_difference": 0.16, "mean_absolute_difference_as_percent_of_the_mean_size": 26.7, "mean_absolute_difference_in_changes_between_members_as_percent_of_their_mean_size": 11.9}, "r²SCAN-D4 against ωB97M-V": {"on_each_member's_sign": {"agree": 2, "disagree": 0}, "on_each_pair's_order": {"agree": 1, "disagree": 0}, "mean_difference": 0.39, "mean_absolute_difference_as_percent_of_the_mean_size": 65.0, "mean_absolute_difference_in_changes_between_members_as_percent_of_their_mean_size": 33.3}, "B2GP-PLYP-D3(BJ) against ωB97M-V": {"on_each_member's_sign": {"agree": 2, "disagree": 0}, "on_each_pair's_order": {"agree": 1, "disagree": 0}, "mean_difference": 0.22, "mean_absolute_difference_as_percent_of_the_mean_size": 36.7, "mean_absolute_difference_in_changes_between_members_as_percent_of_their_mean_size": 21.4}, "CCSD(T) against ωB97M-V": {"on_each_member's_sign": {"agree": 2, "disagree": 0}, "on_each_pair's_order": {"agree": 1, "disagree": 0}, "mean_difference": 0.26, "mean_absolute_difference_as_percent_of_the_mean_size": 43.3, "mean_absolute_difference_in_changes_between_members_as_percent_of_their_mean_size": 7.1}}}, {"quantity": "the threshold at 0 K of dissociative ionisation, in eV", "methods_and_checks": ["A threshold is the least energy that an electron has to bring for the parts at rest, with no barrier or resonance calculated, and a negative one means that the step gives out energy. Single points in PySCF, in a triple-zeta basis with diffuse functions (quadruple zeta for CCSD(T)), on ωB97X-D3(BJ) structures, with a shared spin–orbit shift and, unless the value is vertical, zero-point energy. A member may never have been made. Each ion has the lowest form that any start reached. Other isomers weren't searched for, and may lie lower. The check that follows covers only the members that are marked as within it. On 16 measured thresholds of dissociative ionisation (of halomethanes, three hydrides and three carbonyls), ωB97M-V is off by a mean of 0.25 eV (2.1%), which passes the limit of 3% that was set beforehand, as do its trends."], "members": [{"member": "e⁻ + TiFCl2 → TiFCl⁺ + Cl + 2 e⁻", "note": "In PBE0-D3(BJ) and r²SCAN-D4, TiFCl⁺ slid away from the electronic state that it started in.", "ωB97M-V": 12.58, "PBE0-D3(BJ)": 12.6, "r²SCAN-D4": 12.72, "B2GP-PLYP-D3(BJ)": 12.64, "CCSD(T)": 12.75}, {"member": "e⁻ + TiF2Cl2 → TiF2Cl⁺ + Cl + 2 e⁻", "ωB97M-V": 13.16, "PBE0-D3(BJ)": 13.16, "r²SCAN-D4": 13.21, "B2GP-PLYP-D3(BJ)": 13.19, "CCSD(T)": 13.24}], "agreement": {"margin": 0.05, "all methods": {"on_each_member's_sign": {"agree": 2, "disagree": 0}, "on_each_pair's_order": {"agree": 1, "disagree": 0}}, "PBE0-D3(BJ) against ωB97M-V": {"on_each_member's_sign": {"agree": 2, "disagree": 0}, "on_each_pair's_order": {"agree": 1, "disagree": 0}, "mean_difference": 0.01, "mean_absolute_difference_as_percent_of_the_mean_size": 0.1, "mean_absolute_difference_in_changes_between_members_as_percent_of_their_mean_size": 3.4}, "r²SCAN-D4 against ωB97M-V": {"on_each_member's_sign": {"agree": 2, "disagree": 0}, "on_each_pair's_order": {"agree": 1, "disagree": 0}, "mean_difference": 0.095, "mean_absolute_difference_as_percent_of_the_mean_size": 0.7, "mean_absolute_difference_in_changes_between_members_as_percent_of_their_mean_size": 15.5}, "B2GP-PLYP-D3(BJ) against ωB97M-V": {"on_each_member's_sign": {"agree": 2, "disagree": 0}, "on_each_pair's_order": {"agree": 1, "disagree": 0}, "mean_difference": 0.045, "mean_absolute_difference_as_percent_of_the_mean_size": 0.3, "mean_absolute_difference_in_changes_between_members_as_percent_of_their_mean_size": 5.2}, "CCSD(T) against ωB97M-V": {"on_each_member's_sign": {"agree": 2, "disagree": 0}, "on_each_pair's_order": {"agree": 1, "disagree": 0}, "mean_difference": 0.125, "mean_absolute_difference_as_percent_of_the_mean_size": 1.0, "mean_absolute_difference_in_changes_between_members_as_percent_of_their_mean_size": 15.5}}}, {"quantity": "the threshold at 0 K of dissociative attachment, with the electron on what remains, in eV", "methods_and_checks": ["A threshold is the least energy that an electron has to bring for the parts at rest, with no barrier or resonance calculated, and a negative one means that the step gives out energy. Single points in PySCF, in a triple-zeta basis with diffuse functions (quadruple zeta for CCSD(T)), on ωB97X-D3(BJ) structures, with a shared spin–orbit shift and, unless the value is vertical, zero-point energy. A member may never have been made. Each ion has the lowest form that any start reached. Other isomers weren't searched for, and may lie lower. Thresholds of attachment aren't checked against measurements."], "members": [{"member": "e⁻ + TiFCl2 → TiFCl⁻ + Cl", "note": "The methods disagree on the spin of TiFCl⁻: the quartet is lower in PBE0-D3(BJ) and r²SCAN-D4, by up to 0.04 eV. The relaxed TiFCl⁻ is taken as the doublet in every method. In the reference determinant of B2GP-PLYP-D3(BJ), TiFCl⁻ is a mixture of spins (⟨S²⟩ is 0.93, against 0.75 for a pure doublet), which makes B2GP-PLYP-D3(BJ) less sure.", "ωB97M-V": 3.38, "PBE0-D3(BJ)": 3.64, "r²SCAN-D4": 3.83, "B2GP-PLYP-D3(BJ)": 3.58, "CCSD(T)": 3.55}, {"member": "e⁻ + TiF2Cl2 → TiF2Cl⁻ + Cl", "note": "CCSD(T) is unsure, since its triples move it by 0.77 eV for this value. The singlet of TiF2Cl⁻ lies too close to its triplet to be sure of its spin.", "ωB97M-V": 2.31, "PBE0-D3(BJ)": 2.5, "r²SCAN-D4": 3.04, "B2GP-PLYP-D3(BJ)": 2.62, "CCSD(T)": 2.66}], "agreement": {"margin": 0.05, "all methods": {"on_each_member's_sign": {"agree": 2, "disagree": 0}, "on_each_pair's_order": {"agree": 1, "disagree": 0}}, "PBE0-D3(BJ) against ωB97M-V": {"on_each_member's_sign": {"agree": 2, "disagree": 0}, "on_each_pair's_order": {"agree": 1, "disagree": 0}, "mean_difference": 0.225, "mean_absolute_difference_as_percent_of_the_mean_size": 7.9, "mean_absolute_difference_in_changes_between_members_as_percent_of_their_mean_size": 6.5}, "r²SCAN-D4 against ωB97M-V": {"on_each_member's_sign": {"agree": 2, "disagree": 0}, "on_each_pair's_order": {"agree": 1, "disagree": 0}, "mean_difference": 0.59, "mean_absolute_difference_as_percent_of_the_mean_size": 20.7, "mean_absolute_difference_in_changes_between_members_as_percent_of_their_mean_size": 26.2}, "B2GP-PLYP-D3(BJ) against ωB97M-V": {"on_each_member's_sign": {"agree": 2, "disagree": 0}, "on_each_pair's_order": {"agree": 1, "disagree": 0}, "mean_difference": 0.255, "mean_absolute_difference_as_percent_of_the_mean_size": 9.0, "mean_absolute_difference_in_changes_between_members_as_percent_of_their_mean_size": 10.3}, "CCSD(T) against ωB97M-V": {"on_each_member's_sign": {"agree": 2, "disagree": 0}, "on_each_pair's_order": {"agree": 1, "disagree": 0}, "mean_difference": 0.26, "mean_absolute_difference_as_percent_of_the_mean_size": 9.1, "mean_absolute_difference_in_changes_between_members_as_percent_of_their_mean_size": 16.8}}}]}